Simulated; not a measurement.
{"formula": "Ni2Te", "space_group": "P-3m1", "property": "plasma frequency and Fermi velocity", "method": {"name": "r²SCAN+rVV10", "program": "The DFT code and BoltzTraP2 26.3.1", "known_error": "In our tests on 28 metals, its plasma frequencies missed the measured ones by 13% in the median and were mostly too high, most of all in the magnets Fe and FeSn, at 1.7 and 2.6 times the measured."}, "notes": ["BoltzTraP2 interpolated the bands from 261 irreducible k-points. The sums over the Fermi surface are at 300 K, without spin–orbit coupling. The plasma frequency is Drude's, unscreened. All electrons are taken to have one mean free path λ, which isn't calculated. Correlations that make electrons heavier are left out."], "structure": {"cell": {"a": 3.976, "c": 7.435}, "sites": [["Ni", "2c", 0, 0, 0.1614], ["Ni", "2d", "1/3", "2/3", 0.0561], ["Te", "2d", "1/3", "2/3", 0.7121]], "relaxed_in": "r²SCAN+rVV10", "starting_structure": "a calculated one from the Alexandria database"}, "values": {"plasma_frequency_eV": 3.81, "rms_fermi_velocity_1e5_m_per_s": 3.96, "resistivity_times_mean_free_path_1e-16_ohm_m2": 14.2, "lowest_plasma_frequency_eV": 1.45, "highest_plasma_frequency_eV": 4.56, "resistivity_times_mean_free_path_along_best_axis_1e-16_ohm_m2": 10.1, "resistivity_times_mean_free_path_along_worst_axis_1e-16_ohm_m2": 79.0}, "ground_state": {"method": "r²SCAN+rVV10", "program": "dft", "energy_above_hull_meV_per_atom": 15, "magnetic_order": "none"}, "notes_on_the_results": {"notes": ["The plasma frequency is 4.56 eV in the ab plane and 1.45 along c, with a root mean square of 3.81. On their own k-mesh, these sums have 0.60 states per eV and atom at the Fermi level.", "The resistivity times λ is 10.1 × 10⁻¹⁶ Ω m² in the ab plane and 79.0 along c, with a harmonic mean of 14.2."]}, "run_times": {"this_property": ["r²SCAN+rVV10 single point with band energies (6 atoms, 576 k-points, bands at 101 k-points): 13 s on 4 vCPUs (AMD EPYC).", "r²SCAN+rVV10 single point with band energies, 2 runs (6 atoms, 576 k-points): 7 s (bands at 261 k-points) and 11 s (bands at 320 k-points) on 16 vCPUs (AMD EPYC).", "BoltzTraP2, band interpolation and Boltzmann transport, 2 runs (6 atoms, 6 bands): 4 s (101 irreducible k-points) and 5 s (261 irreducible k-points) on 4 vCPUs (AMD EPYC).", "Together these used 6.3 vCPU-minutes."]}}